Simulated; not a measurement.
{"formula": "TlInSe2", "space_group": "I4/mcm", "property": "the elastic constants, and the bulk, shear and Young's moduli", "method": {"name": "small strains, starting from the crystal as relaxed in revTPSS", "program": "VASP 6.6.1", "run_in": "revTPSS", "as_run": ["VASP strained the relaxed crystal, in revTPSS."], "in_general": "The cell is strained slightly along each independent direction, its atoms are relaxed, and the elastic constants are read from the stresses, in the ground state's own method and magnetic order. The moduli are Hill's means for a dense polycrystal at 0 K. They say how a perfect crystal gives at first, and nothing of when it yields or breaks. Our DFT code, VASP or ABINIT gives the forces and stresses, and our own scripts fit the constants to them. Outside our DFT code they also relax the atoms, and they correct VASP's stress for its cutoff."}, "notes": ["VASP strained the relaxed crystal, in revTPSS."], "values": {"bulk_modulus_in_GPa": 28, "shear_modulus_in_GPa": 16, "Young's_modulus_in_GPa": 41}, "structure": {"cell": {"a": 8.043, "c": 6.85}, "sites": [["Tl", "4a", 0, 0, 0.25], ["In", "4b", 0, 0.5, 0.25], ["Se", "8h", 0.1753, 0.6753, 0]], "relaxed_in": "revTPSS", "starting_structure": "a measured one from the Crystallography Open Database"}, "notes_on_the_results": {"notes": ["Elastic constants in GPa (atoms relaxed under strains of about 1%, x along a and y in the plane of a and b): C₁₁ = 44.9, C₁₂ = 14.8, C₁₃ = 15.3, C₃₃ = 77.8, C₄₄ = 15.2, C₆₆ = 12.2.", "A polycrystal, by Hill's mean: bulk modulus 27.9 GPa, shear modulus 16.1 GPa, Young's modulus 40.5 GPa, Poisson's ratio 0.26."]}, "run_times": {"this_calculation": ["The learned potential PET-OMat, finite-difference Hessian to precondition DFT's relaxation, 5 runs (8 atoms): 10 to 11 s each on 4 vCPUs (Intel Xeon), summing to 51 s.", "VASP, revTPSS relaxation in a fixed cell for the elastic constants, 5 runs (8 atoms, 256 k-points): from 2.2 min (1 step) to 11 min (4 steps) on 16 vCPUs (AMD EPYC), summing to 38 min.", "Together these used 10 vCPU-hours."]}}